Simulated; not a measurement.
{"formula": "Y2Mg2Co", "space_group": "C2/c", "property": "altermagnetism and spin splitting", "method": {"name": "r²SCAN", "program": "dft", "known_error": "Its classing of a given order agreed with a second analysis for all 137 antiferromagnets in our tests, so it is as sure as the calculated order and structure."}, "notes": ["The remaining notes are on the crystal's structure and ground state.", "r²SCAN puts the magnetic metals Cr, Fe and Co too low in energy beside many of their compounds, so one that has been made can seem unstable, most of all where that element is among its competing phases.", "r²SCAN can give a metal moments that are too large, or that the real one lacks, and can choose the wrong order."], "structure": {"cell": {"a": 7.901, "b": 12.982, "c": 5.942, "beta": 127.43}, "sites": [["Y", "8f", 0.1827, 0.1621, 0.1635], ["Mg", "8f", 0.1804, 0.4253, 0.2302], ["Co", "4e", 0, 0.0013, 0.25]], "relaxed_in": "r²SCAN", "starting_structure": "a calculated one from the Alexandria database"}, "values": {"is_altermagnet": false, "largest_spin_moment_within_a_sphere_μB": 1.23}, "ground_state": {"method": "r²SCAN", "program": "dft", "energy_above_hull_meV_per_atom": 111, "magnetic_order": "antiferromagnetic"}, "notes_on_the_results": {"notes": ["In the calculated order, spins are opposed in all of the Co–Co pairs at 2.97 Å. The real crystal's pattern can be another.", "It isn't an altermagnet, since an inversion takes one spin's atoms to the other's, which makes the two spins' bands the same at every k-point. None of the orders that were searched is one."]}}